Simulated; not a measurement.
{"formula": "LiCaLaS3", "space_group": "Pnma", "property": "effective masses", "method": {"name": "r²SCAN without spin–orbit coupling or phonons, as the bare bands' conductivity masses, averaged over each edge's carriers at 300 K", "program": "The DFT code and BoltzTraP2 26.3.1", "known_error": "In our tests against HSE06 with spin–orbit coupling, r²SCAN's mean masses were 8% off for the electrons of 12 semiconductors and 13% off for the holes of nine, which were mostly too light."}, "notes": ["A carrier's mass is the harmonic mean over directions.", "The distance to the next band is the least at one k-point, among the states within 0.1 eV of the edge.", "The remaining notes are on the crystal's structure and ground state.", "The gap in r²SCAN is typically 20 to 30% too narrow, by our tests."], "structure": {"cell": {"a": 11.211, "b": 4.083, "c": 11.458}, "sites": [["Li", "4c", 0.2503, 0.25, 0.2116], ["Ca", "4c", 0.3314, 0.25, 0.4874], ["La", "4c", 0.4884, 0.25, 0.82], ["S", "4c", 0.0556, 0.25, 0.1351], ["S", "4c", 0.2205, 0.25, 0.8133], ["S", "4c", 0.3826, 0.25, 0.0574]], "relaxed_in": "r²SCAN", "starting_structure": "a calculated one from the Open Quantum Materials Database"}, "values": {"electron_mass_mₑ": 0.95, "electron_masses_by_direction_mₑ": {"along b": 0.6, "along a": 1.2, "along c": 1.4}, "electron_density_of_states_mass_mₑ": 1.0, "effective_density_of_conduction_states_at_300_K_per_cm3": 2.7e+19, "conduction_bottom_at": "Γ", "distance_to_the_next_conduction_band_eV": 0.27, "hole_mass_mₑ": 1.1, "hole_masses_by_direction_mₑ": {"along c": 0.71, "along a": 0.99, "along b": 3.0}, "hole_density_of_states_mass_mₑ": 1.2, "effective_density_of_valence_states_at_300_K_per_cm3": 3.3e+19, "valence_top_at": "Γ", "distance_to_the_next_valence_band_eV": 0.01}, "ground_state": {"method": "r²SCAN", "program": "dft", "energy_above_hull_meV_per_atom": 49, "magnetic_order": "none"}, "run_times": {"this_property": ["r²SCAN single point with band energies, 6 runs (24 atoms, 20 k-points): from 12 s (bands at 28 k-points) to 43 s (bands at 320 k-points) on 16 vCPUs (Intel Xeon), summing to 2.9 min.", "BoltzTraP2, band interpolation and Boltzmann transport (24 atoms, 8 bands, 535 irreducible k-points): 8 s on 4 vCPUs (Intel Xeon).", "Together these used 47 vCPU-minutes."]}}